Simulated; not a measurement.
{"material": "amorphous SiO₂/largely crystalline HfO₂ with an oxide layer of 75% Dy and 25% Na", "family": "dipole layers between amorphous silica and largely crystalline hafnia", "design": {"dopant": "Na", "codopant": "Dy", "share": 75}, "added_cations_1e14_per_cm2": {"Dy": 5.44, "Na": 1.81}, "method": "Learned potentials made this structure. NEP89 quenched the two films, and PET-MAD relaxed them, and then, with every mass set to 25 u, melted the middle of the stack at 5000 K, held it at 3200 K for 4.5 ps, cooled it to 1400 K in 9 ps and then to 100 K, and relaxed it. r²SCAN in our DFT code at 500 eV (PAW, Γ point, dipole correction) then relaxed it for up to 12 steps, towards 0.12 eV/Å. Atoms tagged 0 stayed where the potentials put them, and those tagged 2 moved as one body. The undoped stacks' and crystalline oxides' values were calculated beforehand in our DFT code, with the same PAW files. A threshold shift is the vacuum step of a blank, which is the same stack with a layer of HfO₂, less this stack's. The learned potential is poor for open 4f shells, so it melted Y in place of Dy, and only the DFT relaxation tells the two apart. There Dy is trivalent, with its 4f electrons held in the core, so their levels are left out of the gap.", "check_against_measurements": "This method missed its check: for six elements, differences between mean shifts were 0.32 V off, where 0.25 was allowed and predicting no change gives 0.44. That supports a large change's direction, and not its size. The other quantities are unchecked. Measured with Dy alone, in other stacks: about −0.25 V from a 1 nm cap, of which an unknown share reached the interface (Van Elshocht et al., Journal of Vacuum Science and Technology B 27, 209, 2009). No measured shift was compared for Na.", "limits": "There is no silicon channel, gate metal or fixed charge, and the layer was put at the interface by hand. The potentials have no explicit long-range electrostatics. PET-MAD's energies favour large dipoles more than r²SCAN's do, so it probably exaggerates differences between layers. The slab's free faces can set its gap. The melt's height is fixed by an assumed volume for each oxide, which the added thickness mostly repeats.", "note": "This is one small glass. Its step scatters from glass to glass by 0.6 to 1.2 V, depending on the layer, so only the mean of many is a prediction. A state's shares are as our DFT code divides it among the atoms, and another division would give other shares.", "caution": "Some of these results are doubtful; see the notes after them.", "zero_of_the_shifts": "The blank only adds HfO₂ to HfO₂, which should shift nothing, yet its vacuum step lies 0.26 ± 0.05 V from that of the stack with no layer, for an unknown cause. So the zero of these shifts is unsure by about that much, and those from the blank were mostly more negative than the measured ones.", "threshold_shift_of_all_cells_V": {"mean": -0.84, "standard_error": 0.089, "cells": 127, "mean_from_the_stack_with_no_layer": -0.579}, "r2SCAN": {"vacuum_step_hafnia_less_silica_eV": -1.114, "slab_gap_eV": 3.977, "highest_filled_state_shares": {"Si": 0.0, "O": 0.95, "Hf": 0.04, "Dy": 0.01, "Na": 0.0}, "lowest_empty_state_shares": {"Si": 0.0, "O": 0.42, "Hf": 0.58, "Dy": 0.0, "Na": 0.0}, "threshold_shift_V": -1.028, "largest_force_left_eV_per_angstrom": 0.065, "dopants": {"Dy": {"effective_coordination_number": 5.89, "oxygen_bond_angstrom": 2.287, "share_of_its_oxygens_on_Si": 0.41, "share_of_its_oxygens_on_Hf": 0.7}, "Na": {"effective_coordination_number": 4.65, "oxygen_bond_angstrom": 2.458, "share_of_its_oxygens_on_Si": 1.0, "share_of_its_oxygens_on_Hf": 0.36}}, "Si_O_Si_bridges": 41, "oxygens_on_one_Si": 14, "O_O_bonds": 0}, "structure_from_the_learned_potentials": {"cell_angstrom": [10.5, 10.5, 29.0], "elements": "Si Si O O O Si O Si Si O O Si O O Si O O O O O O Si O O Si Si Si Si O O O Si O O O O Si O Si O O O O O Si O O O Si O O Si O Si O O Si O O O Si O Si O O O O O Si O Si O Hf O Hf O O O O O O O O O Hf Hf Hf Hf O O O O O O O Hf Hf Hf O O O O O Hf Hf O O O O Hf O Hf O O O Hf O Hf Hf O Hf O O Hf O O O O Hf Hf Hf O Hf O O O O O Hf O Hf O O O Dy O Na O Dy O Dy O O O Dy O Dy Dy O O Na O", "tags": "110100111011100001001011010000100110001000000011011111000101111100111011111111111121212121222112112221222221222212122122121212212121112121111222111111111111111111", "positions_angstrom": [[9.809, 4.614, 12.1], [6.651, 8.115, 9.323], [6.332, 1.3, 5.216], [7.382, 1.739, 13.562], [5.314, 8.679, 8.423], [4.929, 1.329, 6.069], [6.674, 0.293, 11.496], [7.745, 3.257, 10.442], [5.247, 6.792, 11.622], [9.841, 3.925, 6.943], [6.2, 2.639, 10.414], [10.352, 6.952, 13.666], [0.447, 3.798, 11.347], [1.359, 10.039, 5.462], [8.41, 9.022, 7.41], [3.289, 8.158, 5.642], [5.456, 6.79, 6.439], [8.297, 4.481, 11.461], [3.045, 9.826, 7.655], [9.927, 9.384, 6.981], [4.132, 6.33, 10.441], [8.284, 3.799, 7.404], [4.417, 1.559, 12.109], [8.839, 6.82, 14.16], [10.483, 0.13, 6.107], [3.115, 2.54, 12.234], [7.74, 1.018, 5.99], [6.879, 6.454, 7.133], [4.402, 2.863, 6.149], [0.426, 1.409, 6.977], [6.289, 6.885, 14.954], [3.821, 6.833, 6.422], [3.861, 0.31, 5.379], [9.134, 10.485, 12.701], [10.397, 7.069, 17.372], [8.003, 7.577, 6.805], [0.567, 2.962, 7.369], [3.082, 6.84, 7.9], [3.488, 8.82, 16.879], [7.867, 2.301, 6.976], [8.279, 9.181, 9.002], [9.19, 0.723, 5.236], [6.716, 6.516, 8.752], [3.444, 5.372, 5.795], [4.472, 10.071, 8.428], [1.948, 3.514, 6.794], [0.461, 0.402, 14.607], [4.573, 0.252, 9.916], [2.856, 9.693, 6.025], [9.681, 3.923, 13.56], [8.58, 2.004, 11.095], [3.346, 5.759, 9.108], [6.204, 7.935, 10.867], [9.932, 9.808, 13.957], [8.104, 3.951, 8.996], [0.556, 2.949, 8.987], [3.469, 4.04, 6.745], [3.504, 3.817, 13.151], [7.447, 10.14, 6.772], [3.794, 5.888, 15.025], [7.953, 0.996, 12.255], [4.273, 8.515, 15.442], [1.445, 3.704, 10.1], [1.913, 5.203, 9.663], [3.98, 4.497, 8.25], [5.157, 0.792, 7.603], [2.746, 2.935, 10.679], [0.249, 8.523, 13.373], [5.463, 1.212, 10.913], [7.414, 4.981, 6.708], [4.748, 7.16, 14.609], [4.445, 7.468, 12.952], [7.595, 5.704, 19.784], [5.986, 3.738, 15.127], [7.569, 1.956, 19.526], [2.516, 10.028, 16.524], [7.438, 7.057, 18.465], [4.333, 9.207, 18.27], [9.496, 2.772, 20.147], [7.804, 9.37, 17.429], [5.808, 2.934, 20.172], [6.329, 0.285, 19.7], [2.332, 9.638, 23.776], [5.021, 5.512, 19.391], [2.329, 2.954, 22.25], [4.13, 3.692, 19.221], [5.829, 8.203, 22.256], [7.532, 9.112, 19.334], [4.08, 6.8, 21.77], [8.861, 0.308, 19.452], [9.331, 9.634, 23.781], [7.579, 9.322, 21.963], [2.329, 1.578, 23.723], [9.182, 8.205, 20.198], [1.815, 3.252, 15.423], [4.082, 0.289, 23.348], [0.432, 2.446, 14.29], [0.525, 4.224, 19.582], [2.33, 6.829, 23.726], [0.58, 9.322, 21.96], [0.583, 6.801, 21.769], [7.651, 1.825, 17.432], [0.58, 4.072, 21.958], [5.83, 2.955, 22.25], [7.581, 0.288, 23.349], [2.328, 4.387, 23.777], [7.578, 6.802, 21.77], [0.154, 4.172, 17.631], [4.079, 1.551, 21.766], [7.58, 5.538, 23.349], [0.582, 1.55, 21.765], [9.33, 2.954, 22.25], [7.677, 4.016, 18.744], [5.831, 4.383, 23.78], [5.696, 8.221, 20.168], [4.08, 5.538, 23.351], [7.581, 1.55, 21.766], [3.992, 3.81, 15.144], [0.581, 5.538, 23.348], [9.33, 6.825, 23.723], [0.464, 0.54, 19.786], [4.08, 4.072, 21.962], [1.737, 5.756, 19.076], [9.33, 8.204, 22.254], [2.367, 0.222, 20.128], [4.083, 9.324, 21.959], [9.33, 1.574, 23.719], [9.592, 5.639, 19.865], [2.331, 8.205, 22.253], [4.276, 0.153, 19.817], [0.581, 0.289, 23.346], [4.24, 1.767, 15.449], [4.006, 7.259, 19.405], [0.395, 9.412, 18.621], [5.829, 9.632, 23.784], [3.042, 7.344, 17.451], [9.331, 4.385, 23.778], [0.63, 1.532, 18.111], [8.829, 3.637, 17.054], [3.541, 3.932, 17.284], [0.404, 7.49, 19.267], [5.831, 1.572, 23.718], [7.581, 4.072, 21.96], [5.827, 6.824, 23.725], [9.539, 0.19, 17.004], [6.032, 5.588, 12.262], [2.514, 5.897, 12.855], [8.24, 5.124, 16.058], [6.413, 1.667, 15.461], [2.326, 3.279, 20.102], [8.284, 7.415, 16.309], [9.507, 2.231, 15.746], [1.875, 1.799, 12.941], [9.012, 9.4, 15.218], [2.574, 1.656, 17.027], [4.133, 1.671, 18.573], [7.337, 5.122, 13.953], [1.567, 5.746, 16.657], [0.982, 6.32, 14.616], [2.336, 8.021, 20.166], [2.793, 10.332, 14.127], [10.378, 6.134, 12.213]]}, "structure_after_r2SCAN": {"cell_angstrom": [10.5, 10.5, 29.0], "elements": "Si Si O O O Si O Si Si O O Si O O Si O O O O O O Si O O Si Si Si Si O O O Si O O O O Si O Si O O O O O Si O O O Si O O Si O Si O O Si O O O Si O Si O O O O O Si O Si O Hf O Hf O O O O O O O O O Hf Hf Hf Hf O O O O O O O Hf Hf Hf O O O O O Hf Hf O O O O Hf O Hf O O O Hf O Hf Hf O Hf O O Hf O O O O Hf Hf Hf O Hf O O O O O Hf O Hf O O O Dy O Na O Dy O Dy O O O Dy O Dy Dy O O Na O", "tags": "110100111011100001001011010000100110001000000011011111000101111100111011111111111121212121222112112221222221222212122122121212212121112121111222111111111111111111", "positions_angstrom": [[9.684, 4.714, 11.968], [6.663, 8.122, 9.313], [6.332, 1.3, 5.216], [7.277, 1.703, 13.399], [5.314, 8.679, 8.423], [4.929, 1.329, 6.069], [6.566, 0.291, 11.324], [7.632, 3.28, 10.398], [5.165, 6.848, 11.537], [9.841, 3.925, 6.943], [6.087, 2.677, 10.355], [10.213, 7.019, 13.46], [0.365, 3.846, 11.322], [1.359, 10.039, 5.462], [8.41, 9.022, 7.41], [3.289, 8.158, 5.642], [5.456, 6.79, 6.439], [8.157, 4.524, 11.384], [3.045, 9.826, 7.655], [9.927, 9.384, 6.981], [4.069, 6.396, 10.368], [8.284, 3.799, 7.404], [4.347, 1.588, 12.092], [8.692, 6.893, 13.928], [10.483, 0.13, 6.107], [3.014, 2.54, 12.184], [7.74, 1.018, 5.99], [6.879, 6.454, 7.133], [4.402, 2.863, 6.149], [0.426, 1.409, 6.977], [6.138, 6.972, 14.759], [3.821, 6.833, 6.422], [3.861, 0.31, 5.379], [8.996, 10.416, 12.446], [10.113, 7.148, 17.09], [8.003, 7.577, 6.805], [0.567, 2.962, 7.369], [3.082, 6.84, 7.9], [3.2, 8.919, 16.592], [7.867, 2.301, 6.976], [8.279, 9.181, 9.002], [9.19, 0.723, 5.236], [6.716, 6.516, 8.752], [3.444, 5.372, 5.795], [4.472, 10.071, 8.428], [1.948, 3.514, 6.794], [0.195, 0.503, 14.423], [4.43, 0.287, 9.888], [2.856, 9.693, 6.025], [9.513, 4.079, 13.442], [8.488, 2.025, 10.993], [3.311, 5.754, 9.086], [6.194, 7.958, 10.845], [9.759, 9.844, 13.765], [8.104, 3.951, 8.996], [0.556, 2.949, 8.987], [3.469, 4.04, 6.745], [3.342, 3.867, 13.036], [7.447, 10.14, 6.772], [3.653, 5.978, 14.836], [7.839, 0.975, 12.091], [4.086, 8.61, 15.226], [1.4, 3.726, 10.097], [1.873, 5.215, 9.642], [3.98, 4.497, 8.25], [5.157, 0.792, 7.603], [2.693, 2.931, 10.623], [0.158, 8.59, 13.24], [5.345, 1.249, 10.854], [7.414, 4.981, 6.708], [4.596, 7.246, 14.436], [4.325, 7.561, 12.794], [7.194, 5.827, 19.463], [5.828, 3.769, 14.936], [7.211, 2.088, 19.221], [2.221, 10.103, 16.189], [7.09, 7.193, 18.159], [3.996, 9.34, 17.984], [9.144, 2.919, 19.823], [7.43, 9.523, 17.105], [5.462, 3.083, 19.872], [5.962, 0.432, 19.391], [1.958, 9.79, 23.456], [4.7, 5.642, 19.125], [1.956, 3.106, 21.931], [3.771, 3.817, 18.976], [5.455, 8.354, 21.936], [7.166, 9.257, 19.006], [3.706, 6.951, 21.45], [8.498, 0.438, 19.141], [8.957, 9.786, 23.461], [7.205, 9.473, 21.644], [1.955, 1.729, 23.403], [8.824, 8.366, 19.878], [1.577, 3.341, 15.217], [3.708, 0.44, 23.028], [0.226, 2.54, 14.077], [0.175, 4.415, 19.334], [1.956, 6.98, 23.406], [0.206, 9.473, 21.641], [0.209, 6.952, 21.45], [7.367, 1.919, 17.14], [0.206, 4.223, 21.638], [5.456, 3.106, 21.931], [7.207, 0.439, 23.029], [1.954, 4.538, 23.457], [7.204, 6.953, 21.45], [-0.114, 4.282, 17.386], [3.705, 1.702, 21.447], [7.206, 5.689, 23.03], [0.208, 1.701, 21.445], [8.956, 3.105, 21.93], [7.312, 4.138, 18.429], [5.457, 4.534, 23.46], [5.325, 8.369, 19.86], [3.706, 5.69, 23.032], [7.207, 1.701, 21.446], [3.834, 3.912, 15.013], [0.207, 5.689, 23.029], [8.957, 6.976, 23.404], [0.1, 0.695, 19.48], [3.706, 4.224, 21.643], [1.426, 5.908, 18.841], [8.956, 8.355, 21.935], [1.998, 0.37, 19.808], [3.709, 9.476, 21.64], [8.956, 1.725, 23.399], [9.206, 5.791, 19.56], [1.957, 8.356, 21.934], [3.914, 0.26, 19.538], [0.207, 0.44, 23.027], [4.014, 1.873, 15.29], [3.646, 7.373, 19.115], [0.029, 9.557, 18.3], [5.456, 9.784, 23.465], [2.726, 7.454, 17.162], [8.957, 4.536, 23.458], [0.286, 1.654, 17.803], [8.572, 3.731, 16.817], [3.23, 4.099, 17.053], [0.054, 7.647, 18.961], [5.457, 1.724, 23.398], [7.207, 4.224, 21.641], [5.453, 6.975, 23.406], [9.218, 0.318, 16.721], [5.87, 5.592, 12.152], [2.414, 5.955, 12.673], [8.041, 5.246, 15.857], [6.165, 1.679, 15.232], [1.952, 3.404, 19.813], [8.022, 7.532, 16.046], [9.27, 2.355, 15.495], [1.75, 1.789, 12.828], [8.785, 9.444, 14.977], [2.258, 1.72, 16.757], [3.777, 1.814, 18.325], [7.21, 5.158, 13.785], [1.314, 5.789, 16.43], [0.84, 6.341, 14.37], [1.987, 8.192, 19.852], [2.461, 10.266, 13.853], [10.236, 6.237, 11.984]]}, "notes_on_the_results": {"known_limit": "Where our DFT code holds a lanthanide's 4f shell in the core, it uses pslibrary's PAW files with an added f projector. That projector was set by agreement with VASP, so a repeat in VASP isn't wholly independent. "}, "run_times": ["melt and quench of 2 cells with the learned potential PET-MAD, 64 runs (162 atoms): 2,286 to 7,151 s each on 4 vCPUs (AMD EPYC, Intel Xeon).", "r²SCAN relaxation in our DFT code, 127 runs (162 atoms): 120 to 1,140 s each on 16 vCPUs (AMD EPYC, Intel Xeon).", "HSE06 single point in our DFT code, 4 runs (162 atoms): 818 to 1,476 s each on 16 vCPUs (Intel Xeon)."]}